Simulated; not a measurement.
{"material": "amorphous Si₆₇H₂₅C₈ at 2.216 g/cm³", "family": "covalent amorphous films", "design": {"base": "Si", "second": "H", "second_percent": 25, "third": "C", "third_percent": 8, "fourth": null, "fourth_percent": 0, "packing": 99}, "nominal_atomic_percent": {"C": 8.0, "H": 25.0, "Si": 67.0}, "method": "Learned potentials (NEPs) cooled 6 melts of about 120 atoms (starting temperature 2100 to 3100 K) at 4.7 to 98 K/ps, at the design's density. Of several coolings of each, the amorphous one of lowest energy was annealed by the learned potential PET-MAD. The amorphous ones were 6 from NEP89. r²SCAN+rVV10 then relaxed each glass's atoms at 0 K. Springs hindered gas molecules from forming while it was hot, and where there is Si they also hinder any O from bonding to C or H. The density is an input. So fast a quench leaves far more dangling bonds than a real film has, and the composition may really crystallise or unmix. VASP then calculated the cells in r²SCAN+rVV10 at one k-point, without spin. A learned potential proposes how the ions follow a strain or a field, and directions in which it slides are pinned. That can leave one cell's modulus a fifth too high. The moduli are Voigt's averages, an upper bound. Neighbours are counted within 0.4 Å of the sum of their covalent radii but not across four-membered rings, and their means are over the atoms other than hydrogen. The mean bond length averages each kind of bond's median, and leaves out bonds to hydrogen. The formation energy is from the elements' crystals and molecules, with no correction. The electrons' responses are plain r²SCAN's. The spectrum is of independent electrons on a finer mesh, with the empty bands raised by HSE06's shift. The index is at 633 nm, from ε∞ in a finite field, with that spectrum's dispersion.", "check_against_measurements": {"summary": "Against measurements on deposited films, at their measured densities, this method's mean error, and its root-mean-square error in a change, were: Young's modulus 15% high and 31% (9 cases, and 4 with no value); index 31% high and 76% (10 cases, and 7 with no value); dielectric constant κ 4% low and 23% (13 cases, and 1 with no value). Over amorphous materials of all sorts, they were 1% high and 2% for 50 bond lengths, and 1% high and 13% for 53 coordination numbers. The index did no better than predicting no change. No formation energy or thermal conductivity was compared.", "properties": {"Young's modulus": {"bar": "missed, with an error in a change of 31%, against a bar of 22% and 143% for predicting no change", "least_change_taken_as_resolved": "37%"}, "dielectric constant κ": {"bar": "missed, with an error in a change of 23%, against a bar of 15% and 40% for predicting no change", "least_change_taken_as_resolved": "27%"}, "mean bond length": {"bar": "missed, with an error in a change of 2.7% among films, against a bar of 2% and 22% for predicting no change", "least_change_taken_as_resolved": "4%"}, "mean coordination number": {"bar": "missed, with an error in a change of 13% (15% among films), against a bar of 10% and 69% for predicting no change", "least_change_taken_as_resolved": "17%"}}, "failed": {"refractive index": "an error in a change of 76%, against a bar of 3.5% and 18% for predicting no change"}}, "caution": "Some of these results are doubtful; see the notes after them.", "density_g_per_cm3": {"mean": 2.216, "standard_error": 0.0, "cells": 6}, "youngs_modulus_gpa": {"mean": 102.402, "standard_error": 0.9, "cells": 6}, "mean_coordination": {"mean": 3.998, "standard_error": 0.012, "cells": 6}, "mean_bond_length_angstrom": {"mean": 2.297, "standard_error": 0.005, "cells": 6}, "formation_energy_ev_per_atom": {"mean": 0.187, "standard_error": 0.008, "cells": 6}, "pressure_gpa": {"mean": 2.517, "standard_error": 0.224, "cells": 6}, "neighbours": {"C": {"C": {"number": 0.517, "median_distance_angstrom": 1.52}, "H": {"number": 2.0, "median_distance_angstrom": 1.094}, "Si": {"number": 1.397, "median_distance_angstrom": 1.889}}, "H": {"C": {"number": 0.644, "median_distance_angstrom": 1.094}, "Si": {"number": 0.372, "median_distance_angstrom": 1.489}}, "Si": {"C": {"number": 0.168, "median_distance_angstrom": 1.889}, "H": {"number": 0.139, "median_distance_angstrom": 1.489}, "Si": {"number": 3.702, "median_distance_angstrom": 2.347}}}, "notes_on_the_results": {"known_limit": "A later test found that the cells of amorphous Si₆₇H₂₅C₈ at 2.216 g/cm³ (a packing of 99) have partly unmixed. On average, Si is 94% of the atoms in a cell's richer half and 48% in the other, where a random mix would give about 74% and 60%. The means over the cells may therefore depend on their size, and needn't be a uniform film's. ", "remarks": ["Cell 1 gave no response to a field. Its ε∞ was very uneven or far too large, as a level in the gap can make it, and is left out.", "Cell 2 gave no response to a field. Its ε∞ was very uneven or far too large, as a level in the gap can make it, and is left out.", "Cell 3 gave no response to a field. Its gap in r²SCAN is under 0.25 eV, which is too narrow for a finite field.", "Cell 4 gave no response to a field. Its ε∞ was very uneven or far too large, as a level in the gap can make it, and is left out.", "The cells together hold free molecules, which a real film might lose: 1 C2H6, 7 CH4.", "HSE06's highest filled and lowest empty levels at Γ, which may be a defect's, lie 0.26, 0.46, 0.16, 0.39 eV apart in the cells. It puts the six levels on each side of the gap 0.34 eV further apart, on average, than r²SCAN does."]}, "run_times": ["melt and quenches on learned NEPs in LAMMPS, and an anneal on PET-MAD-S 1.6, 6 runs (119 to 121 atoms): 6,244 to 7,835 s each on 4 vCPUs (AMD EPYC).", "r²SCAN+rVV10 relaxation in VASP, 6 runs (119 to 121 atoms): 317 to 716 s each on 16 vCPUs (AMD EPYC, Intel Xeon).", "r²SCAN response to a field in VASP, 3 runs (119 to 121 atoms): 1,183 to 2,536 s each on 16 vCPUs (AMD EPYC, Intel Xeon).", "r²SCAN+rVV10 force constants in VASP, 3 runs (119 to 121 atoms): 438 to 765 s each on 16 vCPUs (AMD EPYC, Intel Xeon).", "r²SCAN+rVV10 elastic constants in VASP, 6 runs (119 to 121 atoms): 788 to 2,378 s each on 16 vCPUs (AMD EPYC, Intel Xeon).", "HSE06 levels in VASP, 4 runs (119 to 121 atoms): 95 to 521 s each on 16 vCPUs (AMD EPYC, Intel Xeon).", "r²SCAN optical spectrum in VASP, 4 runs (119 to 121 atoms): 379 to 663 s each on 16 vCPUs (AMD EPYC).", "r²SCAN response to a field in VASP, with no result: 138 s on 16 vCPUs (AMD EPYC)."]}